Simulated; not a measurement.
{"formula": "Sm2Co(SO4)2(TeO3)2", "space_group": "P-1", "property": "band gap and magnetic moments under pressure", "method": {"name": "r²SCAN+U (U = 2.3 eV on Co), from cells of slightly less and more volume with the shape and atoms relaxed, at 0 K", "program": "our DFT code", "known_error": "In our tests of r²SCAN on nine mostly stiff crystals without moments, the gap's dE/d ln V was on average 1.0 eV from the measured one and its dE/dP 7 meV per GPa, though a soft crystal's error per GPa can be many times that, and those tests say nothing of a magnet's slopes; none of those tests used our PAW files with 4f in the core."}, "notes": ["The slopes leave out spin–orbit coupling, which can change them.", "The remaining notes are on the crystal's structure and ground state.", "Sm is calculated as trivalent, with its 4f electrons held in the core, so their moment and levels are left out. Its PAW file is pslibrary's, regenerated with an added f projector that was set by agreement with VASP.", "Sm's empty 4f level may really lie below the conduction band, and narrow the gap.", "VASP's runs for spin–orbit coupling didn't start from the ground state's filling of the orbitals, and with a U they may have ended in others.", "In our tests on oxides, the gap in r²SCAN with a U missed measured ones by 0.5 eV on average, and was about as often too wide as too narrow.", "The ground state's values with spin–orbit coupling are our DFT code's without it, plus the changes that VASP finds in r²SCAN+U, since our DFT code can't add it with our PAW files that hold 4f electrons in the core.", "r²SCAN+U can choose the wrong magnetic order, or give one to a crystal that really has none."], "caution": "The crystal's structure or ground state is in some doubt; see the notes after the results.", "structure": {"cell": {"a": 5.333, "b": 7.908, "c": 8.184, "alpha": 64.69, "beta": 72.67, "gamma": 86.44}, "sites": [["Sm", "2i", 0.0861, 0.2503, 0.5179], ["Co", "1a", 0, 0, 0], ["Te", "2i", 0.4808, 0.7313, 0.1572], ["S", "2i", 0.2239, 0.7528, 0.7519], ["O", "2i", 0.0791, 0.5945, 0.7616], ["O", "2i", 0.1234, 0.778, 0.9273], ["O", "2i", 0.1789, 0.9213, 0.5875], ["O", "2i", 0.2524, 0.9234, 0.1646], ["O", "2i", 0.2535, 0.5655, 0.3926], ["O", "2i", 0.2798, 0.1913, 0.7556], ["O", "2i", 0.4928, 0.2752, 0.2827]], "relaxed_in": "r²SCAN+U (U = 2.3 eV on Co)", "starting_structure": "a calculated one from the Materials Project"}, "values": {"gap_slope_with_pressure_meV_per_GPa": null, "gap_slope_with_log_volume_eV": null, "least_direct_gap_slope_with_log_volume_eV": null, "log_moment_slope_with_log_volume": null, "hydrostatic_bulk_modulus_GPa": null}, "ground_state": {"method": "r²SCAN+U", "program": "our DFT code", "energy_above_hull_meV_per_atom": 0, "band_gap_eV": 3.64, "band_gap_with_spin_orbit_eV": 3.62, "magnetic_order_without_4f_moments": "ferromagnetic", "kind_of_order_is_decided_in_this_method": false}, "notes_on_the_results": {"notes": ["Under pressure the cell's shape doesn't follow smoothly, so the numbers that follow may be far off, and don't count as results. With 2% less and more volume (steps of 0.02 in ln V), and the shape and atoms relaxed, in the same magnetic order, the pressure changes by +0.82 and −0.83 GPa, which is a bulk modulus of 41.5 GPa. Each 1% of volume changes a by 0.38%, b by 0.15% and c by 0.29%, and the angles too. The r²SCAN+U gap changes by −31 meV when squeezed and by +34 meV when stretched, so dE/d ln V is 1.62 eV and dE/dP is −39.0 meV per GPa. The least direct gap changes by −40 meV when squeezed and by +23 meV when stretched. Those make no single slope. The squeezed side alone gives a dE/d ln V of 2.02 eV and the stretched side 1.15, and neither counts as a result. The integral of the spin density's size, which is 0.15 μB per atom, changes by +0.02% when squeezed and by −0.03% when stretched, so d ln m/d ln V is −0.01. The net moment doesn't change.", "The remaining notes are on the crystal's structure and ground state.", "The magnetic order is undecided, since the lowest states are too close to rank with confidence.", "The gap depends on the order: in r²SCAN+U and on the same k-points, another state, with opposed spins and no net moment, has a gap that is 0.08 eV wider."]}, "run_times": {"this_property": ["Our DFT code, r²SCAN+U relaxation in a fixed cell, 11 runs (21 atoms, 140 k-points, spin-polarised): from 53 s (1 step) to 3.1 min (6 steps) on 16 vCPUs (AMD EPYC), summing to 28 min.", "Our DFT code, r²SCAN+U single point with band energies, 3 runs (21 atoms, 140 k-points, spin-polarised): from 39 s (bands at 66 k-points) to 62 s (bands at 67 k-points) on 16 vCPUs (AMD EPYC), summing to 2.6 min.", "Together these used 8.2 vCPU-hours."]}}